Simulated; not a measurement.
{"formula": "U2ReSi3", "space_group": "P6_3/mmc", "property": "Bader charges", "method": {"name": "r²SCAN, with Bader's analysis of the density", "program": "our DFT code", "known_error": "In our tests on over 100 crystals, our DFT code's and VASP's mean charges of an element differed by 0.01 e in the median, and by about 0.3 e at most, in perchlorates, where our DFT code's match a calculation with all the electrons."}, "notes": ["A Bader charge is not an oxidation state: in a salt it's usually smaller, and in an alloy it also counts how the atoms share the space.", "Our own script averages the atoms' charges, and gives any maximum of the density on a bond between two like atoms of a non-metal or metalloid to those atoms.", "Electrons between the atoms, as in an electride, count as an atom's unless the density has a maximum there.", "The values leave out spin–orbit coupling.", "The remaining notes are on the crystal's structure and ground state.", "A partly filled 5f shell has several states in r²SCAN, and a calculation can end in one that is up to 0.1 eV per atom above the lowest, with another gap and another ranking of the magnetic orders. In our tests, r²SCAN's volumes for metals with moments on uranium ran from 4% too small to 7% too large.", "DFT can miss strong correlation in the 5f bands of uranium, so the real states at the Fermi level may be quite different.", "r²SCAN can give a metal moments that are too large, or that the real one lacks, and can choose the wrong order."], "caution": "The crystal's structure or ground state is in some doubt; see the notes after the results.", "structure": {"cell": {"a": 5.366, "c": 8.05}, "sites": [["U", "4f", "1/3", "2/3", 0.0927], ["Re", "2a", 0, 0, 0], ["Si", "6h", 0.8315, 0.663, 0.25]], "relaxed_in": "r²SCAN", "starting_structure": "a calculated one from the Alexandria database"}, "values": {"mean_charges_e": {"U": 0.96, "Re": -0.8, "Si": -0.38}, "mean_basin_volumes_Å3": {"U": 18.9, "Re": 18.7, "Si": 14.6}}, "ground_state": {"method": "r²SCAN", "program": "our DFT code", "energy_above_hull_meV_per_atom": 33, "magnetic_order": "ferromagnetic"}, "notes_on_the_results": {"notes": ["The remaining notes are on the crystal's structure and ground state.", "The ground state's moments on uranium are the spins alone, without the orbital moments that spin–orbit coupling brings. The real moments on uranium, and their order, may be quite different, and in many such metals they vanish.", "Spin–orbit coupling takes the ground state's density of states at the Fermi level from 1.05 to 1.27 per eV per atom. So large a change may come from a sharp peak, and is then unreliable."]}, "run_times": {"this_property": ["Our DFT code, r²SCAN single point with Bader charges (12 atoms, 864 k-points, spin-polarised): 73 s on 16 vCPUs (Intel Xeon)."]}}